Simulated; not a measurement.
{"formula": "Y2Ru3Pd", "space_group": "R-3m", "property": "Mössbauer parameters", "of": {"nucleus": "99Ru"}, "method": {"name": "r²SCAN", "program": "dft", "known_error": "In our tests its isomer shifts missed 11 measured ones by 0.06 mm/s on average, of a range of 1.9."}, "notes": ["The parameters are for atoms at rest. Velocities are for the γ ray of 89.4 keV. The coupling is eQVzz, for the excited level's tabulated quadrupole moment Q of +231 mb (Stone, IAEA, INDC(NDS)-0833, 2021).", "The isomer shift is against Ru metal, from the density at the nucleus by a straight line that is fitted to the measured shifts of 11 sites. Four of those are complex ions, which we calculated in salts of our own choice. We haven't compared this nucleus's calculated couplings with measured ones."], "values": {"sites": {"Ru": {"isomer_shift_mm_per_s": 0.13, "quadrupole_coupling_mm_per_s": 0.3, "Vzz_1e21_V_per_m2": 3.93, "asymmetry": 0.37, "Vzz_axis": "at 58° to its shortest bond (to Ru)"}}}, "structure": {"cell": {"a": 5.218, "c": 13.629}, "sites": [["Y", "6c", 0, 0, 0.3805], ["Ru", "9d", 0.5, 0, 0.5], ["Pd", "3a", 0, 0, 0]], "relaxed_in": "r²SCAN", "starting_structure": "a guess, made by putting other elements into another crystal's structure, and relaxing or resizing it with learned potentials"}, "ground_state": {"method": "r²SCAN", "program": "dft", "energy_above_hull_meV_per_atom": 41, "magnetic_order": "none"}, "notes_on_the_results": {"notes": ["By Löwdin's projections, Ru's d orbitals hold 7.33 electrons, and dxy + dx²−y² − (dxz + dyz)/2 − dz² is +0.04, with z along the axis of Vzz. These counts move charge from anions to cations, so they compare only between sites with like neighbours, and to about 0.03 electron. A positive imbalance makes Vzz more positive, but uneven p orbitals, which aren't counted, often outweigh it."]}, "run_times": {"this_property": ["r²SCAN single point with electric field gradients (6 atoms, 16×16×16 k-mesh): 17 s on 16 vCPUs (AMD EPYC).", "r²SCAN single point with electric field gradients (6 atoms, 12×12×12 k-mesh): 18 s on 4 vCPUs (AMD EPYC).", "r²SCAN single point (6 atoms, 1,024 k-points): 22 s on 4 vCPUs (AMD EPYC).", "Together these used 7.2 vCPU-minutes."]}}